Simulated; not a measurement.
{"material": "La₃In on CdS(10-10)", "family": "metallic compounds on III–V and II–VI semiconductors", "design": {"semiconductor": "CdS", "face": "(10-10)", "contact": "La3In"}, "name": "La₃In on CdS(10-10)", "semiconductor": "CdS", "semiconductor_face": "(10-10)", "contact": "La3In", "contact_structure": "relaxed from COD 1538828", "contact_space_group": "Pm-3m", "spin": "none, so any magnetic order is left out", "terminating_element": null, "segregated_element": null, "method": "Periodic cells of alternating semiconductor and contact, each with two interfaces and its own orientation of the contact, which takes the strain. The learned potential PET-MAD chose each cell's endings and arrangement. Our DFT code then relaxed all but the semiconductor's middle in r²SCAN (PAW, 480 eV). A barrier joins r²SCAN's Fermi level to the bulk's HSE06 band edges through the electrostatic potential in that middle, with spin–orbit coupling in the valence edge. It and the interface energy are means of the cell's two interfaces. The interface energy is against the bulk semiconductor and the strained contact, whose strain energy is the learned potential's, at the chemical potentials given, which are in the middle of any range that is left free, and against the pure element for any added atoms. That with no reservoir has each cell at the potentials that favour it least, of those that the two crystals allow. A relaxation has settled once its forces are under 0.12 eV/Å and the next step promises under 0.03 eV, or once they are under 0.35 eV/Å and two steps have gained under 0.03 eV.", "check_against_measurements": {"summary": "This method failed its comparison with measurements on such contacts. Against 47 published barriers of cleanly laid contacts on III–V crystals, nearly all pure metals and two on an antimony-covered face, it was 0.30 eV off (root mean square), and 0.19 eV too low on average. The difference between two contacts on one crystal was 0.22 eV off, which is worse than the 0.17 eV of predicting none, though the difference between two semiconductors under one metal did beat that. These compounds, the ordered alloys and interface energies are unchecked. So these values are this method's, and aren't known to be a real contact's.", "properties": {}}, "notes": ["every interface is clean and at 0 K; the search lets the outer 3 to 4 Å of each crystal mix, which for a reactive metal can take up most or all of the contact, as that may be only 11 Å thick", "the search is short and can miss the lowest arrangement, and the barriers have no image lowering or band bending", "the k-mesh is shifted to leave out the zone's centre, so states at a band's very edge aren't sampled; a negative barrier means that the Fermi level lies in the band, and its size is rough", "VASP supplied the band edges' small steps from the k-mesh to the true extrema, and the spin–orbit shift", "the comparison with measurements above has no II–VI crystal; in a separate one, electron barriers on ZnS, ZnTe and CdTe were nearly 0.4 eV too low"], "caution": "Some of these results are doubtful; see the notes after them.", "electron_barrier_eV": -0.15, "hole_barrier_eV": 2.31, "hse06_band_gap_eV": 2.16, "interface_energy_J_per_m2": -2.59, "interface_energy_with_no_reservoir_J_per_m2": -2.13, "values_are": "means over the cells", "cells_without_a_result": 0, "barrier_standard_error_eV": 0.25, "barrier_standard_error_is": "from the difference between a cell's two interfaces", "chemical_potentials_against_the_elements_eV": {"Cd": -0.81, "S": -0.81, "La": -0.26, "In": -0.79}, "cells": [{"contact_face": "(111)", "contact_strains_percent": [0.7, -5.6], "area_angstrom2": 84.8, "formula": "Cd43In9La30S48", "electron_barrier_eV": -0.15, "hole_barrier_eV": 2.31, "interface_energy_J_per_m2": -2.59, "rough_electron_barriers_at_the_semiconductors_upper_and_lower_faces_from_the_field_in_its_middle_eV": [0.1, -0.4], "k_mesh": [4, 2, 1], "largest_force_eV_per_angstrom": 0.077, "relaxation_settled": true, "thickest_mixed_layer_angstrom": 5.1, "contact_atoms": 39, "contact_atoms_over_3.6_angstrom_from_the_semiconductors": 12, "structure_from_the_learned_potential": {"lattice_angstrom": [[0.0, 6.778, 0.0], [-12.511, 0.0, 0.0], [-2.643, -0.862, 41.859]], "species": ["S", "S", "In", "Cd", "La", "La", "La", "La", "S", "Cd", "S", "S", "Cd", "S", "Cd", "S", "La", "La", "Cd", "S", "S", "S", "Cd", "Cd", "Cd", "S", "Cd", "S", "Cd", "S", "Cd", "S", "Cd", "S", "Cd", "S", "Cd", "S", "Cd", "S", "Cd", "S", "Cd", "S", "Cd", "S", "Cd", "S", "Cd", "S", "Cd", "S", "Cd", "S", "Cd", "S", "Cd", "S", "Cd", "S", "Cd", "S", "Cd", "S", "Cd", "S", "Cd", "S", "Cd", "S", "Cd", "S", "S", "Cd", "S", "Cd", "S", "Cd", "Cd", "Cd", "S", "Cd", "S", "S", "S", "Cd", "S", "S", "Cd", "La", "La", "Cd", "Cd", "Cd", "S", "S", "S", "S", "La", "La", "La", "La", "In", "Cd", "In", "S", "In", "In", "La", "La", "La", "La", "La", "La", "In", "In", "La", "La", "La", "La", "La", "La", "In", "In", "La", "La", "La", "La", "La", "La"], "cartesian_positions_angstrom": [[-0.283, 5.219, -14.471], [-3.954, 4.85, -14.518], [-8.362, 0.098, -13.576], [-9.386, 2.877, -14.178], [-1.897, 2.915, -13.795], [-11.004, 4.995, -12.143], [-2.56, 6.18, -12.295], [-6.359, 3.792, -13.092], [-4.312, 1.706, -12.583], [0.935, 1.425, -12.774], [-8.791, 3.408, -11.612], [-1.047, 4.035, -11.203], [-6.562, 0.2, -11.037], [-4.792, 4.982, -11.104], [-9.433, 0.903, -10.776], [-2.199, 0.66, -9.828], [-4.156, 2.709, -9.69], [-12.413, 2.15, -9.459], [-10.149, -0.256, -8.235], [-2.104, 3.791, -7.767], [-6.172, 3.995, -7.942], [-10.514, 3.923, -8.019], [-2.097, -0.464, -7.512], [-6.313, 6.695, -8.227], [-8.295, 3.238, -6.657], [-8.297, 0.654, -6.681], [-4.318, 3.207, -6.4], [-4.247, 0.655, -6.715], [-12.396, 3.271, -6.421], [-12.374, 0.655, -6.794], [-4.17, 0.003, -4.214], [-4.17, 4.226, -4.214], [-12.511, 0.003, -4.214], [-12.511, 4.226, -4.214], [-8.341, 0.003, -4.214], [-8.341, 4.226, -4.214], [-6.256, 3.392, -3.01], [-6.256, 0.837, -3.01], [-2.085, 3.392, -3.01], [-2.085, 0.837, -3.01], [-10.426, 3.392, -3.01], [-10.426, 0.837, -3.01], [-2.085, 0.003, -0.602], [-2.085, 4.226, -0.602], [-10.426, 0.003, -0.602], [-10.426, 4.226, -0.602], [-6.256, 0.003, -0.602], [-6.256, 4.226, -0.602], [-4.17, 3.392, 0.602], [-4.17, 0.837, 0.602], [-12.511, 3.392, 0.602], [-12.511, 0.837, 0.602], [-8.341, 3.392, 0.602], [-8.341, 0.837, 0.602], [-12.511, 0.003, 3.01], [-12.511, 4.226, 3.01], [-8.341, 0.003, 3.01], [-8.341, 4.226, 3.01], [-4.17, 0.003, 3.01], [-4.17, 4.226, 3.01], [-2.085, 3.392, 4.214], [-2.085, 0.837, 4.214], [-10.426, 3.392, 4.214], [-10.426, 0.837, 4.214], [-6.256, 3.392, 4.214], [-6.256, 0.837, 4.214], [-10.378, -0.024, 6.602], [-10.443, 4.198, 6.657], [-6.285, -0.011, 6.59], [-6.343, 4.216, 6.624], [-2.06, -0.026, 6.585], [-2.066, 4.203, 6.629], [-4.164, 0.838, 7.706], [-4.213, 3.375, 7.688], [-12.485, 0.799, 7.802], [-0.008, 3.351, 7.836], [-8.327, 0.818, 7.871], [-8.38, 3.378, 7.906], [-12.516, 6.68, 10.122], [-4.236, 0.015, 10.069], [-4.274, 4.254, 10.074], [-8.202, 6.737, 10.241], [-0.112, 4.117, 10.329], [-8.496, 4.166, 10.363], [-2.107, 0.785, 11.301], [-2.328, 3.331, 11.332], [-10.405, 0.589, 11.422], [-6.149, 0.984, 11.424], [-6.211, 3.612, 11.6], [-10.616, 3.3, 12.165], [-1.595, 6.562, 13.892], [-7.739, 5.025, 13.497], [-5.47, -0.043, 13.708], [-9.97, 6.637, 13.891], [-2.89, 3.994, 13.801], [-8.092, 2.164, 14.383], [-12.002, 4.84, 14.379], [-11.989, 1.736, 14.432], [-5.425, 3.512, 14.973], [-9.87, 3.712, 15.876], [-1.41, 3.142, 16.118], [-7.652, 0.236, 16.457], [-4.106, 0.706, 16.208], [-11.121, 0.252, 16.572], [-1.512, 6.397, 17.33], [-7.032, 4.276, 17.226], [-8.389, 0.805, 19.661], [-14.423, 4.354, 19.527], [-8.525, 4.229, 19.648], [-14.751, 1.144, 20.089], [-11.427, 5.845, 19.554], [-5.283, 2.394, 18.893], [-11.794, 2.128, 19.279], [-4.916, 5.562, 18.916], [-6.244, 4.215, 21.984], [-12.492, 0.95, 22.561], [-6.079, 0.763, 22.029], [-12.164, 4.341, 22.658], [-9.567, 2.631, 22.15], [-2.862, 6.04, 22.513], [-8.955, 6.096, 23.018], [-3.22, 2.955, 22.354], [-4.384, 1.218, 24.982], [-10.581, 4.124, 25.703], [-4.871, 4.883, 25.209], [-10.564, 0.721, 25.214], [-8.03, 6.396, 26.82], [-14.006, 2.779, 25.261], [-7.358, 2.678, 24.88], [-13.725, 6.251, 26.05]]}, "structure_relaxed_in_r2scan": {"lattice_angstrom": [[0.0, 6.778, 0.0], [-12.511, 0.0, 0.0], [-2.79, -1.077, 42.123]], "species": ["S", "S", "In", "Cd", "La", "La", "La", "La", "S", "Cd", "S", "S", "Cd", "S", "Cd", "S", "La", "La", "Cd", "S", "S", "S", "Cd", "Cd", "Cd", "S", "Cd", "S", "Cd", "S", "Cd", "S", "Cd", "S", "Cd", "S", "Cd", "S", "Cd", "S", "Cd", "S", "Cd", "S", "Cd", "S", "Cd", "S", "Cd", "S", "Cd", "S", "Cd", "S", "Cd", "S", "Cd", "S", "Cd", "S", "Cd", "S", "Cd", "S", "Cd", "S", "Cd", "S", "Cd", "S", "Cd", "S", "S", "Cd", "S", "Cd", "S", "Cd", "Cd", "Cd", "S", "Cd", "S", "S", "S", "Cd", "S", "S", "Cd", "La", "La", "Cd", "Cd", "Cd", "S", "S", "S", "S", "La", "La", "La", "La", "In", "Cd", "In", "S", "In", "In", "La", "La", "La", "La", "La", "La", "In", "In", "La", "La", "La", "La", "La", "La", "In", "In", "La", "La", "La", "La", "La", "La"], "cartesian_positions_angstrom": [[-0.33, 5.278, -14.445], [-3.841, 4.904, -14.582], [-8.33, 0.184, -13.616], [-9.394, 2.986, -14.009], [-1.876, 2.915, -13.883], [-10.962, 5.078, -11.96], [-2.448, 6.267, -12.414], [-6.248, 3.891, -13.208], [-4.346, 1.738, -12.617], [0.941, 1.542, -12.598], [-8.536, 3.724, -11.548], [-1.123, 4.002, -11.242], [-6.642, 0.162, -11.075], [-4.752, 5.099, -11.175], [-9.37, 1.218, -10.792], [-2.211, 0.657, -9.854], [-4.068, 2.831, -9.799], [-12.443, 2.139, -9.458], [-10.175, -0.192, -8.32], [-2.094, 3.842, -7.766], [-6.143, 4.0, -7.98], [-10.505, 3.942, -8.043], [-2.132, -0.394, -7.543], [-6.333, 6.731, -8.255], [-8.295, 3.244, -6.732], [-8.321, 0.672, -6.668], [-4.291, 3.223, -6.441], [-4.276, 0.667, -6.676], [-12.38, 3.298, -6.44], [-12.429, 0.688, -6.73], [-4.17, 0.003, -4.214], [-4.17, 4.226, -4.214], [-12.511, 0.003, -4.214], [-12.511, 4.226, -4.214], [-8.341, 0.003, -4.214], [-8.341, 4.226, -4.214], [-6.256, 3.392, -3.01], [-6.256, 0.837, -3.01], [-2.085, 3.392, -3.01], [-2.085, 0.837, -3.01], [-10.426, 3.392, -3.01], [-10.426, 0.837, -3.01], [-2.085, 0.003, -0.602], [-2.085, 4.226, -0.602], [-10.426, 0.003, -0.602], [-10.426, 4.226, -0.602], [-6.256, 0.003, -0.602], [-6.256, 4.226, -0.602], [-4.17, 3.392, 0.602], [-4.17, 0.837, 0.602], [-12.511, 3.392, 0.602], [-12.511, 0.837, 0.602], [-8.341, 3.392, 0.602], [-8.341, 0.837, 0.602], [-12.511, 0.003, 3.01], [-12.511, 4.226, 3.01], [-8.341, 0.003, 3.01], [-8.341, 4.226, 3.01], [-4.17, 0.003, 3.01], [-4.17, 4.226, 3.01], [-2.085, 3.392, 4.214], [-2.085, 0.837, 4.214], [-10.426, 3.392, 4.214], [-10.426, 0.837, 4.214], [-6.256, 3.392, 4.214], [-6.256, 0.837, 4.214], [-10.394, -0.039, 6.617], [-10.469, 4.187, 6.632], [-6.259, -0.033, 6.594], [-6.313, 4.2, 6.605], [-2.072, -0.042, 6.611], [-2.066, 4.184, 6.633], [-4.172, 0.809, 7.754], [-4.207, 3.356, 7.752], [-12.491, 0.781, 7.813], [-0.008, 3.338, 7.898], [-8.314, 0.796, 7.822], [-8.38, 3.348, 7.843], [-12.487, 6.659, 10.179], [-4.287, -0.035, 10.147], [-4.303, 4.202, 10.121], [-8.165, 6.723, 10.221], [-0.068, 4.087, 10.363], [-8.499, 4.167, 10.231], [-2.127, 0.735, 11.278], [-2.295, 3.28, 11.34], [-10.346, 0.585, 11.387], [-6.176, 0.932, 11.537], [-6.335, 3.582, 11.636], [-10.474, 3.286, 12.197], [-1.659, 6.469, 13.868], [-7.616, 5.342, 13.462], [-5.271, 0.068, 13.956], [-10.026, 6.732, 13.953], [-2.936, 3.928, 13.772], [-8.316, 2.439, 14.474], [-11.917, 4.761, 14.228], [-12.174, 1.627, 14.127], [-5.504, 3.53, 14.976], [-9.834, 4.146, 16.134], [-1.25, 3.146, 15.991], [-7.753, 0.454, 16.518], [-3.983, 0.96, 16.465], [-11.175, 0.848, 16.561], [-1.411, 6.316, 17.256], [-6.965, 4.535, 17.275], [-8.476, 1.178, 19.806], [-14.307, 4.633, 19.746], [-8.445, 4.62, 19.775], [-14.769, 1.262, 19.869], [-11.273, 6.226, 19.536], [-5.533, 2.486, 18.996], [-11.714, 2.613, 19.322], [-4.791, 5.62, 18.984], [-6.176, 4.195, 22.121], [-12.422, 1.335, 22.412], [-5.916, 0.752, 22.007], [-12.304, 4.655, 22.608], [-9.419, 2.838, 22.604], [-2.514, 6.276, 23.104], [-8.752, 6.201, 23.152], [-3.183, 2.995, 22.244], [-4.387, 1.288, 25.054], [-10.635, 4.054, 25.88], [-4.955, 4.845, 25.361], [-11.023, 0.67, 25.367], [-8.1, 6.207, 27.02], [-13.939, 2.936, 25.559], [-7.493, 2.563, 25.091], [-13.917, 6.18, 26.59]]}}], "notes_on_the_results": {"notes": ["in cell 1 the two interfaces together are rich in the semiconductor's anions, as the search could choose among a face's endings and add atoms; a real contact with fewer to draw on could have another barrier", "at electron barriers under 0.18 eV the Fermi level is inside r²SCAN's own conduction band, whose electrons may hold the barrier up", "in its cell the two crystals have mixed, so the interface isn't abrupt: the barrier there is that of the mixed layer found, and not of the contact's own crystal and face, and the interface energy includes the heat of that reaction, as far as this thin cell and short search let it go", "the search could add or remove atoms at the chemical potentials given, as if from a reservoir, and the interface energy includes what that gained; had the two crystals been their only source, with pure elements left over, the same cells would give −2.13 J/m², or less if those elements reacted in turn", "the calculated gap is 0.2 to 0.4 eV narrower than the measured one"]}, "run_times": ["structure search with the learned potential PET-MAD (130 atoms): 443 s on 16 vCPUs (Intel Xeon).", "r²SCAN relaxation in our DFT code (130 atoms): 580 s on 16 vCPUs (AMD EPYC).", "r²SCAN single point in our DFT code (130 atoms): 501 s on 16 vCPUs (AMD EPYC)."]}